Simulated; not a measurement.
{"formula": "LaNi5Sn", "space_group": "P6_3/mmc", "property": "vacancy", "of": {"defect": "Sn vacancy", "ends_as": "Ni on Sn's site beside a vacancy of Ni", "charge": 0}, "method": {"name": "r²SCAN supercell, relaxed in a fixed cell", "program": "dft", "known_error": "In 25 pure metals the vacancy's energy was 0.3 eV from the measured one on average and up to 1.1 eV off; no alloy or metallic compound was checked, and of magnetic compounds only two oxides, whose O vacancies were 0.3 and 0.9 eV too high."}, "notes": ["It is in an antiferromagnetic supercell of 84 atoms that repeats every 8.5 Å.", "In the compound the chemical potential of Sn is at most its element's, and wherever it is lower, the vacancy costs less by as much.", "The values leave out spin–orbit coupling.", "The remaining notes are on the crystal's structure and ground state.", "r²SCAN can give a metal moments that are too large, or that the real one lacks, and can choose the wrong order."], "caution": "The crystal's structure or ground state is in some doubt; see the notes after the results.", "values": {"formation_energy_with_its_atom_put_in_its_element_eV": 1.53, "the_same_with_no_atom_moved_eV": 3.02, "element_as": "grey Sn (space group Fd-3m)", "change_of_net_moment_muB": 0.7}, "structure": {"cell": {"a": 4.919, "c": 19.723}, "sites": [["La", "2a", 0, 0, 0], ["La", "2c", "1/3", "2/3", 0.25], ["Ni", "2b", 0, 0, 0.25], ["Ni", "2d", "1/3", "2/3", 0.75], ["Ni", "4f", "1/3", "2/3", 0.5451], ["Ni", "12k", 0.1665, 0.333, 0.6472], ["Sn", "4f", "1/3", "2/3", 0.0875]], "relaxed_in": "r²SCAN", "starting_structure": "a calculated one from the Materials Project"}, "ground_state": {"method": "r²SCAN", "program": "dft", "energy_above_hull_meV_per_atom": 23, "magnetic_order": "antiferromagnetic", "kind_of_order_is_decided_in_this_method": false}, "notes_on_the_results": {"notes": ["Relaxing moves the nearest atoms: 10 Ni by between 2.22 Å inwards and 0.18 Å outwards. That counts only the distance from the site, and the whole move is up to 3.01 Å. One Ni atom moves into the empty site and leaves its own, so the defect is an antisite beside a vacancy of Ni. The distances that shorten by 0.4 Å or more, to under 3.6 Å, are 1 La–Ni from 5.82 to 2.76 Å and 6 Ni–Ni from 4.52 to 2.54 Å.", "A learned potential (PET-OMat) gave DFT its first guess. It also pushed the atoms around this vacancy to look for other minima, and the lowest that it reached in that way led DFT to the form that counts. Such a search can miss a still lower one. Also relaxed: the same site from its first guess, 1.01 eV higher (its largest move is La's 0.31 Å). That comparison is only on the relaxation's coarser k-points.", "The remaining notes are on the crystal's structure and ground state.", "The magnetic order is undecided, since the lowest states are too close to rank with confidence."]}, "run_times": {"this_property": ["The learned potential PET-OMat, relaxations of a supercell with a vacancy (83 atoms, 1 defect position): 55 s on 16 vCPUs (AMD EPYC).", "r²SCAN relaxation in a fixed cell, 4 runs (32 k-points, spin-polarised): from 3.6 min (83 atoms, 4 steps) to 4.7 min (83 atoms, 6 steps) on 16 vCPUs (AMD EPYC), summing to 16 min.", "r²SCAN single point, 4 runs (spin-polarised): from 37 s (28 atoms, 96 k-points) to 7.8 min (83 atoms, 147 k-points) on 16 vCPUs (AMD EPYC), summing to 13 min.", "Together these used 8.0 vCPU-hours.", "Its runs, timed or not, include those on the perfect crystal, but not any shared ones behind its element's energy."]}}